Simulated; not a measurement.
{"formula": "La2Ir2Cu", "space_group": "C2/c", "property": "plasma frequency and Fermi velocity", "method": {"name": "r²SCAN", "program": "The DFT code and BoltzTraP2 26.3.1", "known_error": "In our tests on 28 metals, its plasma frequencies missed the measured ones by 13% in the median and were mostly too high, most of all in the magnets Fe and FeSn, at 1.7 and 2.6 times the measured."}, "notes": ["BoltzTraP2 interpolated the bands from 2076 irreducible k-points. The sums over the Fermi surface are at 300 K, without spin–orbit coupling. The plasma frequency is Drude's, unscreened. All electrons are taken to have one mean free path λ, which isn't calculated. Correlations that make electrons heavier are left out."], "values": {"plasma_frequency_eV": 2.79, "rms_fermi_velocity_1e5_m_per_s": 3.32, "resistivity_times_mean_free_path_1e-16_ohm_m2": 22.4, "lowest_plasma_frequency_eV": 2.48, "highest_plasma_frequency_eV": 3.13, "resistivity_times_mean_free_path_along_best_axis_1e-16_ohm_m2": 18.9, "resistivity_times_mean_free_path_along_worst_axis_1e-16_ohm_m2": 26.9}, "structure": {"cell": {"a": 9.822, "b": 5.578, "c": 8.224, "beta": 107.08}, "sites": [["La", "8f", 0.1475, 0.1486, 0.1499], ["Ir", "8f", 0.1318, 0.3555, 0.5196], ["Cu", "4e", 0, 0.6306, 0.25]], "relaxed_in": "r²SCAN", "starting_structure": "a calculated one from the Alexandria database"}, "ground_state": {"method": "r²SCAN", "program": "dft", "energy_above_hull_meV_per_atom": 46, "magnetic_order": "none"}, "notes_on_the_results": {"notes": ["The plasma frequency is 3.13 eV at 4° from the normal to the bc plane, 2.71 at 4° from c and 2.48 along b, with a root mean square of 2.79. On their own k-mesh, these sums have 0.58 states per eV and atom at the Fermi level.", "The resistivity times λ is 18.9 × 10⁻¹⁶ Ω m² at 3° from the normal to the bc plane, 22.7 at 3° from c and 26.9 along b, with a harmonic mean of 22.4.", "The remaining notes are on the crystal's structure and ground state.", "Another structure of this formula, one from Alexandria in space group Immm, lies 15 meV per atom below the crystal."]}, "run_times": {"this_property": ["r²SCAN single point with band energies, 8 runs (10 atoms, 240 k-points): from 12 s (bands at 115 k-points) to 80 s (bands at 1,038 k-points) on 16 vCPUs, summing to 4.7 min.", "BoltzTraP2, band interpolation and Boltzmann transport, 4 runs (10 atoms): from 3 s (4 bands, 115 irreducible k-points) to 19 s (5 bands, 2,076 irreducible k-points) on 4 vCPUs (AMD EPYC), summing to 29 s.", "Together these used 77 vCPU-minutes."]}}